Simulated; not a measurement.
{"material": "amorphous Al₅₈Y₄₂ oxide", "family": "amorphous high-κ oxides", "design": {"base": "Al", "second": "Y", "second_percent": 42, "third": null, "third_percent": 0, "fourth": null, "fourth_percent": 0, "nitrogen": 0}, "nominal_atomic_percent": {"Al": 23.2, "O": 60.0, "Y": 16.8}, "method": "One cell of this glass, which learned potentials quenched from the melt and DFT then relaxed. One cell's values scatter about the glass's. Springs kept the hot anions from pairing. So fast a quench leaves more disorder than a real glass has, and the composition may really crystallise or unmix. VASP then calculated the cells in r²SCAN+rVV10 at one k-point, without spin. A cell counts as relaxed if no force is over 0.15 eV/Å. A learned potential proposes how the ions follow a strain or a field, and directions in which it slides are pinned. That can leave one cell's modulus a fifth too high. The moduli are Voigt's averages, an upper bound. Neighbours are counted within 1.32 times the cation's usual distance to its three nearest anions, and their means are over the cations. The mean bond length averages each kind of bond's median. The formation energy is from the elements' crystals and molecules, whose runs had their own cutoff and k-meshes, with no correction. The electrons' responses are plain r²SCAN's. The spectrum is of independent electrons on a finer mesh, with the empty bands raised by HSE06's shift. Tauc's line is fitted where α is 30,000 to 200,000 per cm, and no gap is given where it ends well below the cells' lowest transitions. The index is at 633 nm, from ε∞ in a finite field, with that spectrum's dispersion.", "check_against_measurements": {"summary": "Against measurements on dense films and bulk glasses of oxides and oxynitrides, this method's mean error, and its root-mean-square error in a change, were: density 1% low and 5% (45 cases); Young's modulus 18% low and 21% (29 cases); index 1% high and 3% (34 cases); dielectric constant κ 3% low and 37% (76 cases); Tauc gap 13% low and 23% (31 cases, and 1 with no value). Over amorphous materials of all sorts, they were 1% high and 2% for 50 bond lengths, and 1% high and 13% for 53 coordination numbers. No formation energy or thermal conductivity was compared.", "properties": {"density": {"bar": "met", "least_change_taken_as_resolved": "12%"}, "Young's modulus": {"bar": "missed, with an error in a change of 21% (23% among films), against a bar of 11% and 64% for predicting no change", "least_change_taken_as_resolved": "26%"}, "refractive index": {"bar": "missed, with an error in a change of 4.1% among films, against a bar of 3.5% and 19% for predicting no change", "least_change_taken_as_resolved": "7%"}, "dielectric constant κ": {"bar": "missed, with an error in a change of 37% (45% among films), against a bar of 15% and 90% for predicting no change", "least_change_taken_as_resolved": "57%"}, "Tauc gap": {"bar": "missed, with an error in a change of 23%, against a bar of 9% and 39% for predicting no change", "least_change_taken_as_resolved": "26%"}, "mean bond length": {"bar": "missed, with an error in a change of 2.7% among films, against a bar of 2% and 22% for predicting no change", "least_change_taken_as_resolved": "4%"}, "mean coordination number": {"bar": "missed, with an error in a change of 13% (15% among films), against a bar of 10% and 69% for predicting no change", "least_change_taken_as_resolved": "17%"}}}, "atoms_in_the_cell": {"Al": 23, "O": 60, "Y": 17}, "density_g_per_cm3": 4.243, "youngs_modulus_gpa": 129.524, "mean_coordination": 5.375, "mean_bond_length_angstrom": 2.064, "formation_energy_ev_per_atom": -3.507, "static_dielectric_constant": 13.154, "refractive_index": 1.838, "tauc_gap_ev": 5.79, "bulk_modulus_gpa": 96.256, "shear_modulus_gpa": 50.764, "electronic_dielectric_constant": 3.308, "hse06_gap_between_levels_at_gamma_ev": 5.466, "failures": [], "structure_from_the_learned_potential": {"cubic_cell_side_angstrom": 10.663, "positions_angstrom": {"Al": [[5.502, 4.634, 7.243], [0.48, 5.352, 6.979], [6.823, 0.866, 0.569], [3.542, 1.069, 0.887], [10.298, 0.45, 9.081], [6.818, 4.045, 10.171], [5.002, 6.284, 9.8], [4.752, 2.582, 9.426], [8.278, 8.933, 2.899], [2.473, 7.156, 0.386], [3.37, 4.62, 4.902], [2.175, 10.112, 10.054], [2.05, 2.362, 3.312], [5.225, 1.445, 6.441], [9.966, 3.515, 8.802], [10.543, 2.775, 5.816], [7.287, 0.896, 3.621], [9.624, 7.313, 4.991], [3.751, 9.159, 5.806], [8.432, 9.271, 9.402], [3.45, 6.717, 7.09], [8.24, 3.354, 2.237], [4.022, 0.481, 4.17]], "O": [[5.599, 8.853, 6.057], [4.907, 6.644, 8.099], [1.705, 8.411, 10.005], [7.087, 10.144, 10.206], [8.446, 0.375, 4.856], [9.254, 3.061, 7.006], [3.889, 10.465, 10.209], [1.096, 3.046, 9.047], [4.997, 4.817, 4.099], [9.969, 3.462, 4.373], [1.008, 6.194, 0.928], [7.353, 8.346, 8.236], [9.924, 10.139, 10.504], [4.989, 7.912, 10.51], [8.385, 7.844, 1.522], [0.728, 1.271, 3.361], [3.714, 0.427, 5.937], [9.015, 10.455, 8.068], [1.688, 6.575, 7.236], [9.829, 3.427, 1.471], [1.149, 3.828, 6.437], [2.045, 5.466, 4.148], [3.321, 8.67, 7.544], [10.346, 5.23, 8.542], [5.32, 4.236, 9.047], [3.123, 2.872, 4.64], [9.494, 7.814, 9.511], [3.406, 5.781, 10.427], [3.957, 9.445, 3.88], [6.227, 3.024, 6.625], [4.221, 1.959, 7.928], [0.004, 7.226, 3.587], [3.381, 1.326, 2.729], [0.502, 1.207, 6.185], [8.029, 1.45, 1.756], [6.724, 3.902, 1.303], [6.423, 2.159, 9.958], [6.738, 5.884, 10.21], [7.292, 2.752, 3.667], [8.029, 7.929, 4.431], [5.67, 7.288, 2.76], [9.908, 8.65, 6.12], [2.845, 8.134, 1.774], [3.67, 2.682, 0.113], [8.368, 5.069, 3.116], [8.186, 4.023, 9.111], [1.298, 0.062, 8.595], [3.861, 4.905, 6.599], [1.759, 0.602, 0.665], [9.686, 5.883, 6.024], [3.731, 7.261, 5.409], [1.817, 3.586, 2.128], [5.593, 1.233, 4.474], [9.546, 1.927, 9.557], [1.805, 9.158, 5.423], [9.84, 9.766, 2.628], [6.328, 0.375, 7.322], [6.853, 5.615, 6.536], [5.303, 0.873, 1.434], [6.888, 9.974, 2.843]], "Y": [[2.237, 7.618, 3.807], [8.025, 4.14, 5.269], [10.414, 8.16, 0.854], [1.881, 4.172, 0.078], [5.844, 6.986, 4.879], [7.694, 9.517, 6.304], [4.951, 9.053, 1.774], [1.043, 8.637, 7.525], [5.283, 9.135, 8.651], [7.75, 1.813, 8.108], [5.177, 3.017, 2.957], [8.324, 6.278, 8.423], [0.153, 4.965, 2.934], [10.309, 1.143, 1.435], [7.102, 6.183, 1.734], [0.003, 10.381, 4.672], [2.143, 2.001, 7.359]]}}, "structure_relaxed_by_dft": {"cubic_cell_side_angstrom": 10.656, "positions_angstrom": {"Al": [[5.495, 4.639, 7.244], [0.486, 5.337, 6.974], [6.821, 0.869, 0.571], [3.541, 1.075, 0.888], [10.292, 0.454, 9.077], [6.815, 4.041, 10.158], [5.003, 6.273, 9.782], [4.745, 2.576, 9.424], [8.274, 8.921, 2.891], [2.498, 7.16, 0.379], [3.373, 4.617, 4.899], [2.187, 10.107, 10.04], [2.048, 2.362, 3.308], [5.216, 1.447, 6.436], [9.954, 3.505, 8.799], [10.533, 2.755, 5.801], [7.274, 0.897, 3.627], [9.617, 7.305, 5.0], [3.739, 9.15, 5.798], [8.43, 9.262, 9.405], [3.444, 6.717, 7.086], [8.225, 3.359, 2.232], [4.019, 0.48, 4.167]], "O": [[5.59, 8.851, 6.061], [4.909, 6.625, 8.079], [1.716, 8.406, 9.99], [7.081, 10.131, 10.213], [8.446, 0.389, 4.86], [9.255, 3.049, 7.001], [3.898, 10.487, 10.18], [1.089, 3.022, 9.046], [4.997, 4.822, 4.091], [9.957, 3.454, 4.361], [1.027, 6.204, 0.944], [7.351, 8.342, 8.234], [9.915, 10.13, 10.495], [4.967, 7.902, 10.497], [8.386, 7.825, 1.52], [0.727, 1.272, 3.368], [3.709, 0.423, 5.936], [9.002, 10.453, 8.069], [1.685, 6.568, 7.232], [9.811, 3.448, 1.458], [1.145, 3.812, 6.426], [2.043, 5.458, 4.143], [3.315, 8.653, 7.539], [10.357, 5.214, 8.545], [5.323, 4.23, 9.041], [3.133, 2.872, 4.624], [9.499, 7.805, 9.499], [3.414, 5.768, 10.423], [3.959, 9.437, 3.879], [6.219, 3.027, 6.619], [4.215, 1.969, 7.917], [0.007, 7.228, 3.595], [3.373, 1.321, 2.725], [0.498, 1.188, 6.182], [8.029, 1.454, 1.753], [6.713, 3.898, 1.292], [6.419, 2.157, 9.955], [6.737, 5.882, 10.197], [7.274, 2.748, 3.655], [8.03, 7.926, 4.428], [5.664, 7.302, 2.766], [9.899, 8.638, 6.131], [2.845, 8.154, 1.762], [3.671, 2.694, 0.126], [8.337, 5.069, 3.123], [8.181, 4.022, 9.097], [1.296, 0.061, 8.592], [3.855, 4.901, 6.594], [1.766, 0.589, 0.671], [9.679, 5.874, 6.03], [3.729, 7.253, 5.403], [1.808, 3.581, 2.123], [5.591, 1.226, 4.483], [9.529, 1.924, 9.564], [1.806, 9.14, 5.417], [9.832, 9.762, 2.623], [6.317, 0.373, 7.325], [6.853, 5.611, 6.533], [5.303, 0.883, 1.44], [6.888, 9.971, 2.846]], "Y": [[2.239, 7.605, 3.789], [8.009, 4.13, 5.26], [10.421, 8.156, 0.849], [1.862, 4.179, 0.077], [5.845, 6.984, 4.887], [7.692, 9.516, 6.303], [4.951, 9.057, 1.769], [1.037, 8.634, 7.527], [5.287, 9.136, 8.631], [7.746, 1.811, 8.101], [5.159, 3.019, 2.945], [8.333, 6.273, 8.404], [0.146, 4.972, 2.934], [10.302, 1.143, 1.44], [7.079, 6.184, 1.731], [0.008, 10.358, 4.667], [2.134, 1.988, 7.361]]}}, "run_times": ["melt and quench on the learned potential PET-MAD-S 1.6 (with VASP's single points, to correct its pressure), 6 runs (100 atoms): 6,249 to 8,430 s each on 4 vCPUs (AMD EPYC).", "r²SCAN+rVV10 relaxation in VASP, 6 runs (100 atoms): 242 to 537 s each on 16 vCPUs (AMD EPYC, Intel Xeon).", "r²SCAN response to a field in VASP, 4 runs (100 atoms): 1,150 to 1,822 s each on 16 vCPUs (AMD EPYC, Intel Xeon).", "r²SCAN+rVV10 force constants in VASP, 4 runs (100 atoms): 455 to 550 s each on 16 vCPUs (AMD EPYC, Intel Xeon).", "r²SCAN+rVV10 elastic constants in VASP, 6 runs (100 atoms): 801 to 1,036 s each on 16 vCPUs (AMD EPYC, Intel Xeon).", "HSE06 levels in VASP, 4 runs (100 atoms): 173 to 288 s each on 16 vCPUs (AMD EPYC, Intel Xeon).", "r²SCAN optical spectrum in VASP, 4 runs (100 atoms): 655 to 1,086 s each on 16 vCPUs (AMD EPYC)."]}